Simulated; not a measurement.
{"formula": "Hf4GaSnC2", "space_group": "P-6m2", "property": "Bader charges", "method": {"name": "r²SCAN, with Bader's analysis of the density", "program": "our DFT code", "known_error": "In our tests on over 100 crystals, our DFT code's and VASP's mean charges of an element differed by 0.01 e in the median, and by about 0.3 e at most, in perchlorates, where our DFT code's match a calculation with all the electrons."}, "notes": ["Sites are numbered by element in the order of the structure's list, and are given only where an element's atoms differ by 0.05 e or more.", "A Bader charge is not an oxidation state: in a salt it's usually smaller, and in an alloy it also counts how the atoms share the space.", "Our own script averages the atoms' charges, and gives any maximum of the density on a bond between two like atoms of a non-metal or metalloid to those atoms.", "Electrons between the atoms, as in an electride, count as an atom's unless the density has a maximum there.", "The values leave out spin–orbit coupling."], "values": {"mean_charges_e": {"Hf": 1.66, "Ga": -1.11, "Sn": -0.98, "C": -2.27}, "charges_of_unlike_sites_e": {"Hf1": 1.63, "Hf2": 1.68}, "mean_basin_volumes_Å3": {"Hf": 13.7, "Ga": 23.9, "Sn": 27.2, "C": 14.1}}, "structure": {"cell": {"a": 3.308, "c": 14.142}, "sites": [["Hf", "2g", 0, 0, 0.3309], ["Hf", "2h", "1/3", "2/3", 0.1566], ["Ga", "1a", 0, 0, 0], ["Sn", "1d", "1/3", "2/3", 0.5], ["C", "2i", "2/3", "1/3", 0.244]], "relaxed_in": "r²SCAN", "starting_structure": "a calculated one from the Open Quantum Materials Database"}, "ground_state": {"method": "r²SCAN", "program": "our DFT code", "energy_above_hull_meV_per_atom": 17, "magnetic_order": "none"}, "run_times": {"this_property": ["Our DFT code, r²SCAN single point with Bader charges (8 atoms, 900 k-points): 42 s on 4 vCPUs (AMD EPYC)."]}}